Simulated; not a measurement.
{"step": "Si–H + H′₂ → Si–H′ + HH′", "site": "a dangling bond on Si, backed by three Si (a centre of the Pb family)", "place": "0.7 Å into the Si₀.₇₅Ge₀.₂₅ from interface 2, strained Si₀.₇₅Ge₀.₂₅(110) under SiO₂", "stack": "SiO₂ on strained Si₀.₇₅Ge₀.₂₅(110)", "series": ["a molecule that takes the H off one passivated site (at H124, a dangling bond on Si, backed by three Si (a centre of the Pb family)) in a stack of SiO₂ on strained Si₀.₇₅Ge₀.₂₅(110), by the molecule", "the step X–H + H′₂ → X–H′ + HH′ (X is the site's own atom), at the dangling bonds in a stack of SiO₂ on strained Si₀.₇₅Ge₀.₂₅(110)"], "model": "The clean cell has 231 atoms and is 10.9 × 11.5 Å in the plane. It repeats 19 Å of Si₀.₇₅Ge₀.₂₅ and 12 Å of amorphous SiO₂, with no vacuum. In the plane the Si₀.₇₅Ge₀.₂₅ has r²SCAN's lattice constant of Si (a = 5.444 Å). The alloy has its share of Ge in each plane, at random, but its atoms that bond to the film's anions are all Si, and so are those that bear H. Its band edges are those of a 16-atom cell, which in r²SCAN lay within 0.06 eV (about 10% of the gap) of the mean of six random 64-atom ones. The film is one small, fully bonded network of about 2.3 g/cm³, which stands in for the glass. The channel's atoms with one, two and three bonds to O number 10, 1 and 0 at interface 1, and 10, 0 and 0 at interface 2. The cell has the bonds of a model of SiO₂ on Si(110). That is one of 48 networks that were annealed by switching bonds under a model of springs, with six H atoms on chosen sorts of site. The learned potential PET-MAD relaxed the lowest, and r²SCAN chose among eight for a low energy, a clean gap, a small field in the channel and a usual density. The cell was aged until 47 anneals and pushes with PET-MAD proposed nothing that r²SCAN put 0.01 eV lower. r²SCAN then relaxed its atoms and its period. A real interface has many local structures, and this is only one.", "method": "Plane-wave PAW DFT in our DFT code, with waves that fade out about a cutoff of 510 eV and end at 561, the one k-point (¼, ¼, ¼) and 0.01 eV of Gaussian smearing. A model of springs sketched routes for this step, with its possible partners and the sides from which they meet. PET-MAD and another learned potential followed those, and proposed 3 routes. The meta-GGA r²SCAN took a single point at each one's top, and relaxed the ends of the lowest 2, with all atoms free in a fixed lattice. It ran a climbing-image nudged elastic band of five inner images on 2 of them, and the one with about the lowest top is given, with a preference for the named bonds and for low ends. The screened hybrid HSE06 then relaxed that route's ends and band again. The values in the double range-separated hybrid HISS are single points on HSE06's structures. The values in r²SCAN+rVV10 and the GGA RPBE are single points on r²SCAN's structures. The periodic images of each stage's fitted dipole are removed by this study's own model of layered dielectrics. Every functional's start, top and end were solved with a search for lower electronic states. This is one step at one site of one model, and another mechanism can be lower. The energies have no vibrations, tunnelling or temperature.", "known_errors": "Against 10 measured activation energies of H₂'s reaction with dangling bonds and of the H's loss, with zero-point terms, HSE06 was 0.35 eV off on average (16% of their size). That missed our marks, but beat predicting no change between like cases. The others' mean misses were: HISS 0.36 eV (17%), r²SCAN 0.39 eV (18%). At the Si and Ge of a channel, its barriers counted from H₂ in the gas were on average 0.33 eV too low (21%), and its energies to free an H atom 0.48 eV too high (18%). Some of the measured barriers count from H₂ dissolved in the oxide, which could move that first error by 0.1 eV (6%) either way. Those are all in Si, SiGe, SiC or SiO₂, and no other material's, passivant's or step's energy was checked. In 162 cases drawn at random, a wider search from another seed found a top over 0.1 eV lower in r²SCAN for 11, by up to 1.05 eV (65% of its barrier). In 124 cases, VASP's r²SCAN barrier on the same structures differed by 0.01 eV on average (0.9%).", "conventions": "The reaction energy is the end's less the start's. Each is this route's own local minimum, with the reactants or the products side by side, and their lowest form can lie well under it. Atoms keep their numbers in the clean stack, but for added ones and the site's own H, which follow those, and z runs across the layers. Each near atom is given in one periodic image, so a bond may cross the cell's edge. An IAO charge is an atom's charge in our DFT code's intrinsic atomic orbitals.", "bonds_in_HSE06": {"broken": ["Si8–H232", "H233–H234"], "formed": ["Si8–H233", "H232–H234"]}, "barrier_eV": {"HSE06": 2.43, "HISS": 2.65, "r²SCAN": 2.4, "r²SCAN+rVV10": 2.39, "RPBE": 2.22}, "reverse_barrier_eV": {"HSE06": 2.43, "HISS": 2.65, "r²SCAN": 2.4, "r²SCAN+rVV10": 2.39, "RPBE": 2.22}, "reaction_energy_eV": {"HSE06": 0.0, "HISS": 0.0, "r²SCAN": 0.0, "r²SCAN+rVV10": 0.0, "RPBE": 0.0}, "eV over the neutral passivated site alone and H₂ in the gas": {"start": {"HSE06": 0.65, "HISS": 0.57, "r²SCAN": 0.6, "r²SCAN+rVV10": 0.5, "RPBE": 1.02}, "top": {"HSE06": 3.08, "HISS": 3.23, "r²SCAN": 2.99, "r²SCAN+rVV10": 2.89, "RPBE": 3.23}, "end": {"HSE06": 0.65, "HISS": 0.57, "r²SCAN": 0.6, "r²SCAN+rVV10": 0.5, "RPBE": 1.02}}, "agreement_of_the_functionals": {"spread_of_the_barrier": "0.43 eV, or 18% of HSE06's barrier", "all_give_the_reaction_energy_one_sign": true}, "paths": {"HSE06": {"distance_along_it_angstrom": [0.0, 1.98, 4.65, 6.01, 7.97, 10.91, 12.29], "uncorrected_energy_eV": [0.0, 0.09, 2.43, 1.05, 0.61, 0.08, 0.0], "lengths_angstrom": {"Si8–H232": [1.48, 1.47, 1.68, 2.34, 2.67, 3.35, 3.69], "Si8–H233": [3.63, 3.31, 1.68, 1.48, 1.48, 1.48, 1.48], "H232–H234": [2.23, 1.87, 1.1, 0.74, 0.74, 0.73, 0.73], "H233–H234": [0.73, 0.74, 1.01, 1.81, 1.9, 2.64, 2.18]}}, "r²SCAN": {"distance_along_it_angstrom": [0.0, 2.1, 4.92, 6.28, 8.31, 10.85, 12.55], "uncorrected_energy_eV": [0.0, 0.08, 2.4, 1.1, 0.67, 0.18, 0.0], "lengths_angstrom": {"Si8–H232": [1.48, 1.47, 1.68, 2.34, 2.71, 3.3, 3.72], "Si8–H233": [3.61, 3.35, 1.68, 1.48, 1.48, 1.48, 1.48], "H232–H234": [2.24, 1.92, 1.07, 0.74, 0.74, 0.73, 0.73], "H233–H234": [0.73, 0.74, 1.03, 1.85, 1.87, 2.43, 2.14]}}}, "hydrogen's_vibrations_in_r²SCAN": {"moving_atoms_with_all_others_held": ["H232", "H233", "H234"], "harmonic_modes_per_cm": {"start": [209, 348, 427, 444, 606, 646, 763, 2238, 4539], "top": ["1636i", 360, 457, 550, 1135, 1275, 1636, 1925, 2014], "end": [245, 350, 429, 463, 607, 647, 762, 2235, 4531]}, "zero_point_energy_to_add_eV": {"barrier": {"H": -0.054, "D": -0.038}, "reverse_barrier": {"H": -0.057, "D": -0.04}, "reaction_energy": {"H": 0.003, "D": 0.002}}}, "rates": {"about": "Estimates as (kT/h) exp(−barrier/kT), with any zero-point term above, and with no entropy or tunnelling. They are for atoms that already lie as at that end, so the supply of a reactant isn't in them. A barrier under 0.15 eV has none, nor has a path with no top between its ends, or an end that is held or that lies over a dip. The isotope ratio is from the harmonic partition functions of the modes above. An error of 0.1 eV is a factor of 18 at 125 °C, and of 6 at 400 °C.", "forward at 125 °C": {"log10_per_second": {"HSE06": -17.2, "HISS": -19.9, "r²SCAN": -16.8, "r²SCAN+rVV10": -16.7, "RPBE": -14.5}, "spread_in_decades": 5.4, "rate_over_that_with_D_for_every_moving_H": 2.7}, "forward at 400 °C": {"log10_per_second": {"HSE06": -4.6, "HISS": -6.3, "r²SCAN": -4.4, "r²SCAN+rVV10": -4.3, "RPBE": -3.1}, "spread_in_decades": 3.2, "rate_over_that_with_D_for_every_moving_H": 2.3}, "reverse at 125 °C": {"log10_per_second": {"HSE06": -17.1, "HISS": -19.9, "r²SCAN": -16.7, "r²SCAN+rVV10": -16.6, "RPBE": -14.5}, "spread_in_decades": 5.4, "rate_over_that_with_D_for_every_moving_H": 2.7}, "reverse at 400 °C": {"log10_per_second": {"HSE06": -4.6, "HISS": -6.3, "r²SCAN": -4.4, "r²SCAN+rVV10": -4.3, "RPBE": -3.0}, "spread_in_decades": 3.3, "rate_over_that_with_D_for_every_moving_H": 2.3}}, "electrons_in_HSE06": {"gap of Si₀.₇₅Ge₀.₂₅, eV": 0.9, "start": {"iao_charges": {"H232": -0.05, "H233": -0.01, "H234": 0.01, "Si8": 0.01}}, "top": {"iao_charges": {"H232": -0.2, "H233": -0.1, "H234": 0.18, "Si8": 0.26}, "localised orbitals over the valence edge of Si₀.₇₅Ge₀.₂₅": [{"eV": -0.36, "spin": "both", "filling": 1.0, "largest_shares": {"Si4": 0.1, "H232": 0.07, "Si8": 0.07, "Si19": 0.05}}]}, "end": {"iao_charges": {"H232": 0.01, "H233": -0.05, "H234": -0.01, "Si8": 0.01}}}, "ends_in_HSE06": {"start": [{"atom": "H232", "bonds_angstrom": {"Si8": 1.477}}, {"atom": "H233", "bonds_angstrom": {"H234": 0.735}}, {"atom": "H234", "bonds_angstrom": {"H233": 0.735}}, {"atom": "Si8", "bonds_angstrom": {"H232": 1.477, "Si4": 2.34, "Si19": 2.348, "Si9": 2.349}, "bond_angles_degrees": [107.2, 107.6, 107.9, 108.8, 108.9, 116.1]}], "end": [{"atom": "H232", "bonds_angstrom": {"H234": 0.735}}, {"atom": "H233", "bonds_angstrom": {"Si8": 1.477}}, {"atom": "H234", "bonds_angstrom": {"H232": 0.735}}, {"atom": "Si8", "bonds_angstrom": {"H233": 1.477, "Si4": 2.34, "Si19": 2.348, "Si9": 2.349}, "bond_angles_degrees": [107.2, 107.6, 107.9, 108.8, 108.9, 116.0]}]}, "near_atoms_in_HSE06_angstrom": {"start": {"H234": [1.6, 0.53, -1.31], "H233": [1.03, 0.76, -1.71], "H232": [-0.12, 0.36, 0.1], "Si8": [-1.08, 0.35, 1.22], "O169": [0.21, -1.58, -2.0], "O200": [1.81, -1.44, 0.07], "O219": [1.77, 2.26, 0.14], "Si144": [1.08, -2.45, -0.95], "Si9": [-2.33, -1.63, 1.14], "O192": [-2.55, 0.24, -1.65], "Si19": [0.18, 0.37, 3.2], "O196": [0.05, 2.77, -1.88], "Si4": [-2.3, 2.34, 1.12], "Si135": [1.09, 3.37, -0.81], "Si147": [0.43, -1.21, -3.56], "O184": [-3.15, -1.88, -0.28], "Si6": [2.82, 2.29, 1.42], "O216": [-3.02, 2.49, -0.36], "O208": [1.72, -0.29, -3.75], "O215": [-0.76, -0.41, -4.31], "O172": [3.84, 0.45, -2.42], "Si126": [3.14, 0.42, -3.88], "H127": [2.98, 1.79, -4.38]}, "top, those over 0.1 Å from the start": {"H234": [0.0, 0.0, 0.0], "H233": [-0.6, 0.71, -0.37], "H232": [0.24, -0.72, 0.8], "O200": [2.1, -1.48, -0.12], "O219": [1.78, 2.03, 0.04], "O196": [0.1, 2.66, -1.97], "Si135": [1.13, 3.22, -0.86], "Si6": [2.81, 2.2, 1.35], "O208": [1.65, -0.13, -3.62], "O172": [3.81, 0.57, -2.39], "Si126": [3.09, 0.52, -3.83]}, "end, those over 0.1 Å from the start": {"H234": [1.03, 0.76, -1.71], "H233": [-0.12, 0.36, 0.1], "H232": [1.6, 0.52, -1.31]}}, "other_routes_in_r²SCAN": ["Its top lies 0.06 eV over the given one's."], "run_times": ["r²SCAN relaxation in our DFT code (231 atoms): 51 s on 16 vCPUs (AMD EPYC).", "r²SCAN single point with a search for lower states in our DFT code, 4 runs (231 to 233 atoms): 116 to 220 s each on 16 vCPUs (AMD EPYC, Intel Xeon).", "sketches of the reaction's routes from a model of springs: 6 s on 2 vCPUs (AMD EPYC).", "searches for saddles and their ends with a learned potential, and not DFT (233 atoms): 289 s on one shared H100.", "r²SCAN single point in our DFT code, 3 runs (233 atoms): 53 to 96 s each on 16 vCPUs (AMD EPYC, AMD EPYC 9755, Intel Xeon).", "r²SCAN relaxation of a reaction's end in our DFT code, 6 runs (233 atoms): 116 to 319 s each on 16 vCPUs (AMD EPYC, Intel Xeon, Intel Xeon 6975P-C).", "search of the reaction's routes with the learned potential PET-MAD (233 atoms): 696 s on 16 vCPUs (AMD EPYC).", "r²SCAN elastic band in our DFT code, 2 runs (233 atoms): 1,367 to 1,405 s each on 16 vCPUs (AMD EPYC).", "HSE06 relaxation in our DFT code (231 atoms): 279 s on 16 vCPUs (AMD EPYC).", "HSE06 single point with a search for lower states in our DFT code (231 atoms): 31 s on one H200.", "HSE06 relaxation of a reaction's end in our DFT code, 2 runs (233 atoms): 208 to 606 s each on 16 vCPUs (Intel Xeon).", "HSE06 elastic band in our DFT code (233 atoms): 2,312 s on 32 vCPUs (AMD EPYC).", "HSE06 single point with a search for lower states in our DFT code, 3 runs (233 atoms): 647 to 1,431 s each on 32 vCPUs (AMD EPYC, Intel Xeon).", "HISS single point with a search for lower states in our DFT code, 3 runs (233 atoms): 727 to 1,429 s each on 32 vCPUs (Intel Xeon).", "HISS single point with a search for lower states in our DFT code (231 atoms): 48 s on one H200.", "RPBE single point with a search for lower states in our DFT code, 4 runs (231 to 233 atoms): 97 to 260 s each on 16 vCPUs (AMD EPYC, Intel Xeon).", "r²SCAN+rVV10 single point with a search for lower states in our DFT code, 4 runs (231 to 233 atoms): 117 to 381 s each on 16 vCPUs (AMD EPYC, Intel Xeon).", "r²SCAN displacements of hydrogen in our DFT code, 3 runs (233 atoms): 521 to 682 s each on 16 vCPUs (AMD EPYC)."]}